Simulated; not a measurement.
{"formula": "Cu2Si", "space_group": "I4_1/amd", "property": "electric field gradients and quadrupole couplings", "method": {"name": "r²SCAN", "program": "dft", "known_error": "In our tests on 74 crystals, 83 quadrupole couplings of various elements lay typically 10% from the measured ones, and within 25% four times in five, though small ones can be far off."}, "notes": ["The gradients are for atoms at rest. Vzz is the tensor's principal value of largest size. A coupling is the size of eQVzz/h, for the isotope's tabulated quadrupole moment Q (Stone, IAEA, INDC(NDS)-0833, 2021). A site's number counts its element's sites in the structure's order."], "caution": "Some of these results are doubtful; see the notes after them.", "values": {"sites": {"Cu1": {"Vzz_1e21_V_per_m2": -1.55, "asymmetry": 0.02, "Vzz_axis": "at right angles to c", "isotope": "63Cu", "quadrupole_coupling_size_MHz": 8.26, "highest_NQR_line_MHz": 4.13}, "Cu2": {"Vzz_1e21_V_per_m2": -0.96, "asymmetry": 0.34, "Vzz_axis": "along c", "isotope": "63Cu", "quadrupole_coupling_size_MHz": 5.13, "highest_NQR_line_MHz": 2.61}, "Si": {"Vzz_1e21_V_per_m2": -0.32, "asymmetry": 0.74}}}, "structure": {"origin_choice": 2, "cell": {"a": 3.619, "c": 21.81}, "sites": [["Cu", "8e", 0, 0.25, 0.1244], ["Cu", "8e", 0, 0.25, 0.7905], ["Si", "8e", 0, 0.25, 0.293]], "relaxed_in": "r²SCAN", "starting_structure": "a calculated one from the Alexandria database"}, "ground_state": {"method": "r²SCAN", "program": "dft", "energy_above_hull_meV_per_atom": 105, "magnetic_order": "none"}, "notes_on_the_results": {"notes": ["By Löwdin's projections, Cu1's d orbitals hold 9.74 electrons, and dxy + dx²−y² − (dxz + dyz)/2 − dz² is −0.04, with z along the axis of Vzz; Cu2's d orbitals hold 9.72 electrons, and dxy + dx²−y² − (dxz + dyz)/2 − dz² is −0.02, with z along the axis of Vzz. These counts move charge from anions to cations, so they compare only between sites with like neighbours, and to about 0.03 electron. A positive imbalance makes Vzz more positive, but uneven p orbitals, which aren't counted, often outweigh it.", "At Si, a coarser mesh of k-points may change the gradient by up to a quarter, or by 0.04 × 10²¹ V/m² where it is small.", "The remaining notes are on the crystal's structure and ground state.", "Another structure of this formula, one from Alexandria in space group P-62m, lies 8 meV per atom below the crystal."]}, "run_times": {"this_property": ["r²SCAN single point with electric field gradients (12 atoms, 1,323 k-points): 16 s on 16 vCPUs (Intel Xeon).", "r²SCAN single point with electric field gradients (12 atoms, 675 k-points): 42 s on 4 vCPUs (Intel Xeon).", "r²SCAN single point (12 atoms, 675 k-points): 43 s on 4 vCPUs (Intel Xeon).", "Together these used 9.9 vCPU-minutes."]}}